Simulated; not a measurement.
{"molecule": "AlCl2(StBu)", "what": "The cross section and rate for the ionisation of (tert-butanethiolato)dichloroaluminium by electrons, with its polarisability, in the gas", "formula": "C4H9AlCl2S", "ligands": {"StBu": "tert-butanethiolato"}, "about": "Each species is calculated as one molecule in vacuum, in its lowest form found. Molecules are chosen to fill series, and some have never been made.", "series": ["The ions of MCl2(StBu), in the gas", "The ions of AlCl2X, in the gas"], "method": {"structure": "The lowest form found of the neutral, a singlet, from starts that the learned potential OrbMol-v2 proposed. It was relaxed in ωB97X-D3(BJ), in PySCF.", "cross_section": "The binary-encounter-Bethe (BEB) model of Kim and Rudd (Phys. Rev. A 50, 3954), a formula with no fitted constant, on the binding and kinetic energies of Hartree–Fock orbitals from PySCF 2.15.1. Those are in def2-TZVP. The level with the largest share (96%) of the orbital that ωB97X-D3(BJ)'s ion lacks is moved to ωB97M-V's vertical ionisation energy, as is any that lies above that, and the others keep Hartree–Fock's energies, which are often too deep. The rates depend strongly on those levels, so they're rougher than the peak. It's the total over all the ions that a collision gives, but leaves out excitation followed by autoionisation. Orbitals of like energies are listed together. Atoms beyond Ne have that basis uncontracted, and SBKJC core potentials, after Huo and Kim (Chem. Phys. Lett. 319, 576). Ionisation from those cores is left out.", "on_G₀W₀'s_levels": "The same sum, on ωB97X-D3(BJ)'s orbitals in that basis, with their binding energies from PySCF's G₀W₀ (density-fitted, by analytic continuation), and with no level moved. Each estimates a band of the photoelectron spectrum, without spin–orbit coupling, though beyond about 20 eV a real band often breaks up into satellites. Levels that DFT puts deeper than 40 eV only keep DFT's energies, and are marked so. A level's make-up is Löwdin's, in the free atoms' orbitals.", "dipole_and_polarisability": "ωB97M-V without its VV10 term, in PySCF, with all electrons in x2c-TZVPPall and diffuse functions. The polarisability is the electronic part alone, from the dipole in small static fields."}, "checks_against_measurements": ["On 13 measured peak cross sections of main-group molecules (etchants, CO2 and halides of Si, Ga, Ge and Sn), BEB on Hartree–Fock's levels is off by a mean of 1.54 Å² (20.6%), and it misses the limits that were set beforehand (20% in values, 50% in their differences, and 85% of those with the right sign). Its mean signed error is -9.8%, and its largest is 3.71 Å². Its differences between related molecules are 38% off, and 10 of the 11 that are clearly not zero have the right sign. On those 13, BEB on G₀W₀'s levels is off by 22.7%, and misses the limits too. On 7 more (alcohols, oxides of nitrogen and C2H2), which are too few to judge, the two are off by 12.5% and 20.6%, or 16.1% and 19.5% with a rough value for SiMe4.", "The rates, and the cross sections away from the peak, aren't checked.", "On 240 measured photoelectron bands up to 20 eV, of 50 small closed-shell molecules with no metal (matched in order), G₀W₀ is off by a mean of 0.24 eV (1.6%) and at most 1.0 eV, which passes the limit of 3% that was set beforehand. On 58 measured first bands of closed shells, many with heavy atoms, G₀W₀ is off by a mean of 0.15 eV (1.3%) and at most 0.5 eV, which passes the limit of 3% that was set beforehand. Radicals' aren't checked.", "On 16 measured polarisabilities (of hydrides, halides, three metallocenes and OsO4), ωB97M-V is off by a mean of 0.31 Å³ (3.6%), which passes the limit of 6% that was set beforehand, as do its trends. It had no case like this one, so this counts as unchecked."], "vertical_ionisation_energy_eV": {"ωB97M-V": 9.45, "PBE0-D3(BJ)": 9.31, "r²SCAN-D4": 9.25, "B2GP-PLYP-D3(BJ)": 9.42, "CCSD(T)": 9.54}, "Hartree–Fock_orbitals_[binding_eV,kinetic_eV,electrons]": [[10.2, 20.2, 2, "moved to the ionisation energy"], [11.3, 22.8, 2], [12.2, 27.4, 2], [12.7, 23.9, 4], [13.3, 21.6, 2], [13.4, 25.1, 2], [13.4, 33.1, 2], [13.6, 28.3, 2], [14.3, 23.0, 2], [14.5, 28.1, 2], [15.2, 26.0, 4], [15.9, 20.1, 2], [16.9, 25.6, 4], [17.2, 22.5, 2], [20.3, 32.7, 2], [25.5, 17.6, 2], [25.8, 34.6, 4], [29.6, 14.4, 4], [30.6, 31.3, 2], [306.1, 435.9, 8]], "BEB_cross_section_Å²": {"10 eV": 0.105, "12 eV": 0.587, "15 eV": 2.64, "20 eV": 7.88, "30 eV": 15.2, "50 eV": 21.1, "70 eV": 22.1, "100 eV": 21.3, "200 eV": 16.5, "500 eV": 9.49, "1000 eV": 5.7}, "its_peak": {"eV": 70, "Å²": 22.1}, "BEB_rate_coefficient_for_Maxwellian_electrons_m³_per_s": {"kT = 2 eV": {"value": 4.3e-16, "with_the_methods'_highest_and_lowest_ionisation_energies": [4.2e-16, 4.6e-16]}, "kT = 3 eV": {"value": 3.9e-15, "with_the_methods'_highest_and_lowest_ionisation_energies": [3.8e-15, 4e-15]}, "kT = 5 eV": {"value": 2.7e-14, "with_the_methods'_highest_and_lowest_ionisation_energies": [2.7e-14, 2.8e-14]}, "kT = 10 eV": {"value": 1.5e-13, "with_the_methods'_highest_and_lowest_ionisation_energies": [1.5e-13, 1.5e-13]}}, "on_G₀W₀'s_levels": {"G₀W₀_levels_[binding_eV,kinetic_eV,electrons,make-up]": [[9.7, 20.8, 2, "83% S 3p"], [10.7, 23.7, 2, "64% S 3p"], [11.7, 26.6, 4, "58% Cl 3p"], [12.1, 23.1, 2, "97% Cl 3p"], [12.6, 23.3, 2, "74% Cl 3p"], [12.6, 28.2, 2, "41% C 2p, 20% Cl 3p"], [12.6, 32.1, 2, "62% C 2p, 23% H 1s"], [12.8, 25.8, 2, "56% Cl 3p, 28% C 2p"], [13.5, 23.1, 2, "85% Cl 3p"], [13.6, 28.6, 2, "54% C 2p, 40% H 1s"], [14.3, 26.2, 4, "56% C 2p, 33% H 1s"], [15.0, 20.4, 2, "57% Cl 3p"], [15.7, 25.9, 4, "64% C 2p, 24% H 1s"], [16.0, 22.7, 2, "50% C 2p"], [18.3, 33.4, 2, "31% C 2p, 25% C 2s"], [21.9, 20.2, 2, "46% S 3s"], [22.7, 34.5, 4, "45% C 2s, 30% H 1s"], [25.1, 14.6, 4, "84% Cl 3s"], [26.2, 31.0, 2, "57% C 2s"], [280.1, 435.5, 8, "99% C 1s", "DFT's"]], "BEB_cross_section_Å²": {"10 eV": 0.0575, "12 eV": 0.651, "15 eV": 3.49, "20 eV": 9.51, "30 eV": 17.7, "50 eV": 23.8, "70 eV": 24.7, "100 eV": 23.6, "200 eV": 18.1, "500 eV": 10.3, "1000 eV": 6.18}, "its_peak": {"eV": 68, "Å²": 24.7}, "BEB_rate_coefficient_for_Maxwellian_electrons_m³_per_s": {"kT = 2 eV": 5.3e-16, "kT = 3 eV": 4.7e-15, "kT = 5 eV": 3.3e-14, "kT = 10 eV": 1.8e-13}, "agreement": "Its first level, at 9.68 eV, is 2% above ωB97M-V's vertical ionisation energy. Its peak is 12% above that on Hartree–Fock's levels, and its rate at kT = 3 eV is 23% above theirs."}, "in_ωB97M-V": {"dipole_moment_D": 2.82, "mean_polarisability_Å³": 18.3}, "atoms_in_ωB97X-D3(BJ)_Å": "Al 0.000 0.000 0.000; Cl 0.048 0.672 -1.973; Cl -1.199 -1.648 0.415; C 3.087 1.805 0.017; C 2.063 2.264 1.056; C 1.144 3.349 0.490; C 2.780 2.784 2.308; S 1.066 0.825 1.662; H 3.735 2.651 -0.265; H 3.724 1.003 0.422; H 2.599 1.437 -0.898; H 0.625 3.007 -0.418; H 1.741 4.237 0.221; H 0.391 3.652 1.232; H 3.405 3.652 2.041; H 3.431 2.010 2.742; H 2.059 3.100 3.076", "run_times": ["ωB97X-D3(BJ) relaxations of a neutral species, with its vibrations, and its single points in four functionals and with spin–orbit coupling, and its ions at that structure, its Hartree–Fock orbitals and its dipole in small fields, in PySCF (17 atoms): 737 s on 8 vCPUs (AMD EPYC).", "ωB97X-D3(BJ) single points of a neutral and its cation, with the neutral's Hartree–Fock orbitals and G0W0 levels, in PySCF (17 atoms): 208 s on 8 vCPUs (AMD EPYC)."]}